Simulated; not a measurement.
{"formula": "FeTiO3", "space_group": "Cc", "property": "infrared spectrum", "method": {"name": "r²SCAN+U (U = 2.5 eV on Fe and 1.4 eV on Ti), from the harmonic vibrations at Γ and the Born charges, with those charges from Berry phases, and with the electronic permittivity in HSE06", "program": "dft", "known_error": "In our tests of r²SCAN on 200 measured infrared and Raman lines of 41 crystals, half of the frequencies were within 1.6% and nine in ten within 7%, soft ones worst, but no intensity was compared with a measurement; none of those tests was on a magnet."}, "notes": ["In our tests HSE06's electronic permittivity was 5% below the measured one in MnO, and 7 to 25% below PBEsol+U's in four oxides.", "By symmetry, the optical modes are 13A′ + 14A″, seen in both Raman and infrared spectra.", "Only a few kinds of bond are examined in naming a mode's motion, so it may also stretch others.", "The lines are at their harmonic, transverse frequencies. Stability away from Γ wasn't calculated. Intensities are areas, averaged over directions and for a mole of the formula as it's written. A relative one has the largest as 100. Brackets give the direction of the field that is absorbed. Only the main shares of the kinetic energy are given.", "The remaining notes are on the crystal's structure and ground state.", "The measured crystal that matches it was made under high pressure, and may be only metastable at normal pressure.", "A real form can lie above another if it is made at high pressure or temperature. DFT can also misrank two forms, as r²SCAN puts rutile above anatase, and hcp Co above bcc.", "In our tests on oxides, the gap in r²SCAN with a U missed measured ones by 0.5 eV on average, and was about as often too wide as too narrow.", "r²SCAN+U can choose the wrong magnetic order, or give one to a crystal that really has none.", "With a U, an order of the d orbitals can distort a crystal far more than it really does."], "caution": "Some of these results are doubtful; see the notes after them.", "structure": {"cell": {"a": 8.855, "b": 5.16, "c": 5.444, "beta": 122.16}, "sites": [["Fe", "4a", 0, 0.2461, 0], ["Ti", "4a", 0.2087, 0.2448, 0.6403], ["O", "4a", 0.1236, 0.4367, 0.833], ["O", "4a", 0.2498, 0.0687, 0.3311], ["O", "4a", 0.4432, 0.3692, 0.8179]], "relaxed_in": "r²SCAN+U (U = 2.5 eV on Fe and 1.4 eV on Ti)", "starting_structure": "a measured one from the Crystallography Open Database"}, "values": {"infrared_active_lines": 27, "strongest_line_cm-1": 366, "its_intensity_km_per_mol": 783, "total_intensity_km_per_mol": 6828, "highest_polar_longitudinal_frequency_cm-1": 786, "lines": [{"frequency_cm-1": 170, "symmetry": "A″ (∥ b)", "relative_intensity": 0, "raman_active": true, "kinetic_energy": "Fe 86%"}, {"frequency_cm-1": 193, "symmetry": "A′ (⊥ b)", "relative_intensity": 19, "raman_active": true, "kinetic_energy": "Fe 80%"}, {"frequency_cm-1": 201, "symmetry": "A′ (⊥ b)", "relative_intensity": 7, "raman_active": true, "kinetic_energy": "Fe 58%, Ti 31%"}, {"frequency_cm-1": 206, "symmetry": "A″ (∥ b)", "relative_intensity": 16, "raman_active": true, "kinetic_energy": "Fe 65%, Ti 19%, O 15%"}, {"frequency_cm-1": 224, "symmetry": "A″ (∥ b)", "relative_intensity": 0, "raman_active": true, "kinetic_energy": "Fe 57%, Ti 29%"}, {"frequency_cm-1": 240, "symmetry": "A′ (⊥ b)", "relative_intensity": 57, "raman_active": true, "kinetic_energy": "O 73%, Fe 19%"}, {"frequency_cm-1": 244, "symmetry": "A′ (⊥ b)", "relative_intensity": 1, "raman_active": true, "kinetic_energy": "Ti 52%, Fe 36%"}, {"frequency_cm-1": 256, "symmetry": "A″ (∥ b)", "relative_intensity": 14, "raman_active": true, "kinetic_energy": "O 77%, Fe 21%"}, {"frequency_cm-1": 282, "symmetry": "A′ (⊥ b)", "relative_intensity": 75, "raman_active": true, "kinetic_energy": "O 58%, Ti 35%", "motion": "stretches Ti–O"}, {"frequency_cm-1": 286, "symmetry": "A″ (∥ b)", "relative_intensity": 30, "raman_active": true, "kinetic_energy": "O 49%, Ti 44%"}, {"frequency_cm-1": 298, "symmetry": "A′ (⊥ b)", "relative_intensity": 27, "raman_active": true, "kinetic_energy": "O 88%"}, {"frequency_cm-1": 322, "symmetry": "A″ (∥ b)", "relative_intensity": 30, "raman_active": true, "kinetic_energy": "O 70%, Ti 26%"}, {"frequency_cm-1": 326, "symmetry": "A′ (⊥ b)", "relative_intensity": 70, "raman_active": true, "kinetic_energy": "O 53%, Ti 41%", "motion": "stretches Ti–O"}, {"frequency_cm-1": 349, "symmetry": "A″ (∥ b)", "relative_intensity": 86, "raman_active": true, "kinetic_energy": "O 76%, Ti 19%"}, {"frequency_cm-1": 366, "symmetry": "A′ (⊥ b)", "relative_intensity": 100, "raman_active": true, "kinetic_energy": "O 86%"}, {"frequency_cm-1": 368, "symmetry": "A″ (∥ b)", "relative_intensity": 26, "raman_active": true, "kinetic_energy": "Ti 53%, O 34%"}, {"frequency_cm-1": 385, "symmetry": "A″ (∥ b)", "relative_intensity": 5, "raman_active": true, "kinetic_energy": "O 74%, Ti 24%", "motion": "stretches Ti–O"}, {"frequency_cm-1": 403, "symmetry": "A′ (⊥ b)", "relative_intensity": 41, "raman_active": true, "kinetic_energy": "O 95%"}, {"frequency_cm-1": 431, "symmetry": "A′ (⊥ b)", "relative_intensity": 7, "raman_active": true, "kinetic_energy": "O 87%"}, {"frequency_cm-1": 434, "symmetry": "A″ (∥ b)", "relative_intensity": 35, "raman_active": true, "kinetic_energy": "O 90%"}, {"frequency_cm-1": 508, "symmetry": "A″ (∥ b)", "relative_intensity": 0, "raman_active": true, "kinetic_energy": "O 99%"}, {"frequency_cm-1": 547, "symmetry": "A′ (⊥ b)", "relative_intensity": 49, "raman_active": true, "kinetic_energy": "O 97%", "motion": "stretches Ti–O"}, {"frequency_cm-1": 554, "symmetry": "A″ (∥ b)", "relative_intensity": 64, "raman_active": true, "kinetic_energy": "O 92%", "motion": "stretches Ti–O"}, {"frequency_cm-1": 565, "symmetry": "A′ (⊥ b)", "relative_intensity": 77, "raman_active": true, "kinetic_energy": "O 94%", "motion": "stretches Ti–O"}, {"frequency_cm-1": 579, "symmetry": "A′ (⊥ b)", "relative_intensity": 27, "raman_active": true, "kinetic_energy": "O 72%, Ti 27%", "motion": "stretches Ti–O"}, {"frequency_cm-1": 580, "symmetry": "A″ (∥ b)", "relative_intensity": 8, "raman_active": true, "kinetic_energy": "O 78%, Ti 21%", "motion": "stretches Ti–O"}, {"frequency_cm-1": 757, "symmetry": "A″ (∥ b)", "relative_intensity": 0, "raman_active": true, "kinetic_energy": "O 97%", "motion": "stretches Ti–O"}]}, "ground_state": {"method": "r²SCAN+U", "program": "dft", "energy_above_hull_meV_per_atom": 25, "magnetic_order": "antiferromagnetic"}, "notes_on_the_results": {"notes": ["The second strongest line, at 349 cm⁻¹, is 86% as strong as the strongest, so a small error could make them change places.", "The Born charges, as means over directions and each element's atoms, are 2.22 for Fe, 5.67 for Ti and −2.63 for O. A line's dipole needn't follow from the mean Born charges, since their principal values run from 1.88 to 2.70 for Fe and from −4.32 to −1.56 for O.", "The remaining notes are on the crystal's structure and ground state.", "The crystal's relaxation began in space group R3c with 10 atoms in the primitive cell, and didn't keep that symmetry.", "The crystal lies 25 meV per atom above another structure of this formula, one from the Materials Project in space group P-1."]}, "run_times": {"this_property": ["r²SCAN+U finite-difference Γ-point phonons with their ground state (10 atoms, 135 k-points, spin-polarised): 8.4 min on 16 vCPUs (AMD EPYC).", "r²SCAN+U single point with Berry-phase polarisation, 31 runs (10 atoms, 6×6×6 k-mesh, spin-polarised): 17 to 31 s each on 16 vCPUs (AMD EPYC), summing to 13 min.", "HSE06 single point (10 atoms, 48 k-points, spin-polarised): 4.2 min on 16 vCPUs (AMD EPYC).", "HSE06 DFPT permittivity and Born charges with their ground state (10 atoms, 48 k-points, further k-points of its own for the field's response, spin-polarised): 4.1 min on 16 vCPUs (AMD EPYC).", "Together these used 7.9 vCPU-hours."]}}